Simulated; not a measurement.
{"formula": "ScH2Br", "space_group": "R-3m", "property": "one free layer's structure and bands, and the energy to peel it off the crystal", "method": {"name": "r²SCAN+rVV10, with HSE06 for the gap that is marked so", "program": "dft", "known_error": "In our tests its exfoliation energies lay within the wide scatter of measurements for three crystals and 35% under the one measurement for a fourth, the gaps of 11 monolayers were on average a fifth narrower than tunnelling spectra give on a substrate (which itself narrows them), and the ionisation energies of three dichalcogenides were within 0.15 eV of the usual values on a substrate, so that with the narrow gaps their affinities came out 0.4 to 0.6 eV too large, while wide-gap BN's ionisation energy was 1.5 eV too small. Those tests were all without HSE06."}, "notes": ["The layer's values leave out spin–orbit coupling.", "The shortest contact between the crystal's layers is Br–Br.", "The layer was relaxed with about 14 Å of vacuum between its images, keeping its symmetry, and wasn't tested for distortions or unstable vibrations. Its cell is converged to about 0.3% by its stress, with any steps made between relaxations in fixed cells.", "The space group and the ground state are the bulk crystal's, as are the sizes of the errors in the later notes, though their warnings about the method hold for the layer too."], "caution": "Some of these results are doubtful; see the notes after them.", "structure": {"free_layer": {"layer_group_in_its_standard_setting": "p-3m1", "cell": {"a": 3.489, "b": 3.489, "gamma": 120.0}, "columns": ["element", "x", "y", "height_Å"], "atoms": [["Sc", 0.6667, 0.3333, -1.475], ["Sc", 0.3333, 0.6667, 1.475], ["H", 0.0, 0.0, -1.297], ["H", 0.3333, 0.6667, -0.562], ["H", 0.6667, 0.3333, 0.562], ["H", 0.0, 0.0, 1.297], ["Br", 0.3333, 0.6667, -3.338], ["Br", 0.6667, 0.3333, 3.338]], "relaxed_in": "r²SCAN+rVV10"}, "bulk_crystal": {"cell": {"a": 3.489, "c": 29.875}, "sites": [["Sc", "6c", 0, 0, 0.1173], ["H", "6c", 0, 0, 0.1855], ["H", "6c", 0, 0, 0.4566], ["Br", "6c", 0, 0, 0.2784]], "relaxed_in": "r²SCAN+rVV10", "starting_structure": "a guess, made by putting other elements into another crystal's structure, and relaxing or resizing it with learned potentials"}}, "values": {"exfoliation_energy_meV_per_Å2": 16.8, "exfoliation_energy_meV_per_atom": 22, "exfoliation_energy_from_a_better_stacking_meV_per_Å2": 17.1, "layer_band_gap_eV": 0.51, "layer_gap_is_direct": false, "layer_least_direct_gap_eV": 0.62, "layer_valence_top_at": "Γ", "layer_conduction_bottom_at": "a point 0.3 of the way from Γ to K", "layer_band_gap_hse06_eV": 0.98, "layer_ionisation_energy_eV": 4.35, "layer_electron_affinity_eV": 3.85, "layer_magnetic_order": "none", "layer_thickness_between_outermost_nuclei_Å": 6.68, "layer_strain_when_freed_percent": 0.0, "layer_spacing_in_the_crystal_Å": 9.96, "shortest_contact_between_layers_Å": 3.85}, "ground_state": {"method": "r²SCAN+rVV10", "program": "dft", "energy_above_hull_meV_per_atom": 0, "magnetic_order": "none"}, "notes_on_the_results": {"notes": ["By an estimate from runs of rigid layers, whose atoms were then relaxed, the crystal would gain 0.2 meV/Å² by sliding its layers to another stacking.", "Where the edges lie is less sure than the gap, since other valleys may come close.", "In HSE06, by the DFT code, at the same positions and without spin–orbit coupling, the layer's gap is 0.98 eV, indirect by 0.14 eV. The crystal's gap in HSE06 is 0.88 eV.", "The remaining notes are on the crystal's structure and ground state.", "In r²SCAN+rVV10, a gap as narrow as this crystal's is often half the real one, or less."]}, "run_times": {"this_property": ["r²SCAN+rVV10 single point, 4 runs (8 atoms): from 5 s (81 k-points, cell with vacuum) to 10 s (324 k-points) on 4 vCPUs (AMD EPYC), summing to 28 s.", "r²SCAN+rVV10 single point (8 atoms, 324 k-points): 6 s on 16 vCPUs (AMD EPYC).", "r²SCAN+rVV10 relaxation in a fixed cell (8 atoms, 81 k-points, cell with vacuum, 2 steps): 6 s on 4 vCPUs (AMD EPYC).", "r²SCAN+rVV10 relaxation in a fixed cell (8 atoms, 324 k-points, 2 steps): 5 s on 16 vCPUs (AMD EPYC).", "r²SCAN+rVV10 single point with band energies, 2 runs (8 atoms, 81 k-points, cell with vacuum): 8 s (bands at 78 k-points) and 9 s (bands at 17 k-points) on 4 vCPUs (AMD EPYC).", "HSE06 single point with band energies, 2 runs (8 atoms): 13 s (169 k-points, bands at 3 k-points) and 20 s (144 k-points, bands at 2 k-points) on 16 vCPUs (AMD EPYC).", "Together these used 15 vCPU-minutes."]}}